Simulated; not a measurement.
{"formula": "Na2MnP2O7", "space_group": "P-1", "property": "altermagnetism and spin splitting", "method": {"name": "r²SCAN+U (U = 1.7 eV on Mn)", "program": "dft", "known_error": "Its classing of a given order agreed with a second analysis for all 137 antiferromagnets in our tests, so it is as sure as the calculated order and structure."}, "notes": ["In the calculated order, spins are parallel out to 3.37 Å, and opposed in all of the Mn–Mn pairs at 5.32 Å and in half at 5.42 Å. The real crystal's pattern can be another.", "The remaining notes are on the crystal's structure and ground state.", "In our tests on oxides of divalent Mn or Ni, the gap in r²SCAN with a U was mostly too narrow, by up to 1.8 eV.", "r²SCAN+U can choose the wrong magnetic order, or give one to a crystal that really has none."], "values": {"is_altermagnet": false, "largest_spin_moment_within_a_sphere_μB": 4.25}, "structure": {"cell": {"a": 5.319, "b": 6.569, "c": 9.407, "alpha": 109.88, "beta": 95.32, "gamma": 106.5}, "sites": [["Na", "2i", 0.1275, 0.2827, 0.0367], ["Na", "2i", 0.349, 0.645, 0.7316], ["Mn", "2i", 0.0865, 0.0975, 0.3611], ["P", "2i", 0.2552, 0.6627, 0.3899], ["P", "2i", 0.4288, 0.8267, 0.1318], ["O", "2i", 0.0616, 0.7998, 0.4187], ["O", "2i", 0.1005, 0.406, 0.3303], ["O", "2i", 0.2644, 0.9878, 0.164], ["O", "2i", 0.2718, 0.0458, 0.8261], ["O", "2i", 0.3254, 0.6412, 0.9713], ["O", "2i", 0.3773, 0.6822, 0.2434], ["O", "2i", 0.4852, 0.744, 0.524]], "relaxed_in": "r²SCAN+U (U = 1.7 eV on Mn)", "starting_structure": "a calculated one from the Materials Project"}, "ground_state": {"method": "r²SCAN+U", "program": "dft", "energy_above_hull_meV_per_atom": 3, "magnetic_order": "antiferromagnetic"}, "notes_on_the_results": {"notes": ["It isn't an altermagnet, since a translation takes one spin's atoms to the other's, which makes the two spins' bands the same at every k-point. None of the orders that were searched is one."]}}